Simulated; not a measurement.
{"formula": "Li6VCl8", "space_group": "Fm-3m", "property": "electronic permittivity and Born charges", "method": {"name": "HSE06 perturbation theory, with the ions held, on the structure from r²SCAN+U (U = 1 eV on V), in its magnetic order and averaged over that order's domains", "program": "dft", "known_error": "In our tests of HSE06 on 15 magnetic insulators, beside four in which it gave no value or didn't finish, the electronic permittivity was typically 6% from the measured one, and no crystal's mean error was much over 10%, except in two compounds of Eu, whose values were 20 and 51% too high."}, "notes": ["The indices and the reflectance, at normal incidence, hold well below the gap and above the vibrations, and the polarisability is by Clausius and Mossotti's relation.", "Tensors have x along a and y in the plane of a and b, and a Born tensor is that of the atom at its site's listed position, with a row for each direction of the field. An element's sites are numbered in the structure's order.", "The structure's stability wasn't tested in HSE06.", "The remaining notes are on the crystal's structure and ground state.", "In our tests on five chlorides and bromides, the gap in r²SCAN with a U was up to 1.5 eV too narrow.", "r²SCAN+U can choose the wrong magnetic order, or give one to a crystal that really has none."], "caution": "Some of these results are doubtful; see the notes after them.", "structure": {"cell": {"a": 10.26}, "sites": [["Li", "24d", 0, 0.25, 0.25], ["V", "4a", 0, 0, 0], ["Cl", "8c", 0.25, 0.25, 0.25], ["Cl", "24e", 0.2429, 0, 0]], "relaxed_in": "r²SCAN+U (U = 1 eV on V)", "starting_structure": "a measured one from the Crystallography Open Database"}, "values": {"electronic_permittivity": 2.89, "refractive_index": 1.7, "principal_refractive_indices": [1.699, 1.699, 1.699], "birefringence": 0.0, "reflectance_below_the_gap": 0.067, "electronic_polarisability_Å3_per_formula_unit": 24.9, "electronic_permittivity_tensor": [[2.89, 0, 0], [0, 2.89, 0], [0, 0, 2.89]], "born_charges_e": [{"site": "Li", "mean": 1.19, "tensor": [[1.19, 0, 0], [0, 1.19, 0.21], [0, 0.21, 1.19]]}, {"site": "V", "mean": 1.57}, {"site": "Cl1", "mean": -1.18}, {"site": "Cl2", "mean": -1.06, "tensor": [[-1.08, 0, 0], [0, -1.05, 0], [0, 0, -1.05]]}]}, "ground_state": {"method": "r²SCAN+U", "program": "dft", "energy_above_hull_meV_per_atom": 0, "magnetic_order": "antiferromagnetic"}, "notes_on_the_results": {"notes": ["Those differ slightly, which adds to the error of any difference between the runs, and can by itself fail a check.", "The field's k-mesh was a little too coarse. So HSE06's response is corrected by half of the change that PBEsol+U shows from that mesh to a converged one, since HSE06's electronic permittivity changed by about that share in our tests. Uncorrected, the mean electronic permittivity is 2.86.", "The remaining notes are on the crystal's structure and ground state.", "The spins lie 7.3 Å or more apart and hardly couple, so they would be paramagnetic at all but the lowest temperatures."]}, "run_times": {"this_property": ["HSE06 single point (30 atoms, 4 k-points, spin-polarised): 12 s on 16 vCPUs (AMD EPYC).", "HSE06 DFPT permittivity and Born charges with their ground state (30 atoms, 4 k-points, spin-polarised): 5.9 min on 32 vCPUs (Intel Xeon).", "PBEsol+U single point (30 atoms, 36 k-points, spin-polarised): 15 s on 4 vCPUs (AMD EPYC).", "PBEsol+U single point (30 atoms, 72 k-points, spin-polarised): 15 s on 16 vCPUs (Intel Xeon).", "PBEsol+U single point with band energies, 2 runs (30 atoms, 72 k-points, spin-polarised): 10 s (bands at 29 k-points) and 17 s (bands at 3 k-points) on 16 vCPUs.", "PBEsol+U DFPT permittivity and Born charges with their ground state (30 atoms, 4 k-points, spin-polarised): 24 s on 16 vCPUs (AMD EPYC).", "PBEsol+U DFPT permittivity and Born charges with their ground state (30 atoms, 36 k-points, further k-points of its own for the field's response, spin-polarised): 44 s on 16 vCPUs (Intel Xeon).", "Together these used 3.7 vCPU-hours."]}}